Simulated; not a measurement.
{"formula": "HfRhPdCu", "space_group": "Pmmm", "property": "plasma frequency and Fermi velocity", "method": {"name": "r²SCAN", "program": "The DFT code and BoltzTraP2 26.3.1", "known_error": "In our tests on 28 metals, its plasma frequencies missed the measured ones by 13% in the median and were mostly too high, most of all in the magnets Fe and FeSn, at 1.7 and 2.6 times the measured."}, "notes": ["BoltzTraP2 interpolated the bands from 544 irreducible k-points. The sums over the Fermi surface are at 300 K, without spin–orbit coupling. The plasma frequency is Drude's, unscreened. All electrons are taken to have one mean free path λ, which isn't calculated. Correlations that make electrons heavier are left out."], "values": {"plasma_frequency_eV": 2.73, "rms_fermi_velocity_1e5_m_per_s": 5.05, "resistivity_times_mean_free_path_1e-16_ohm_m2": 40.7, "lowest_plasma_frequency_eV": 2.56, "highest_plasma_frequency_eV": 2.91, "resistivity_times_mean_free_path_along_best_axis_1e-16_ohm_m2": 38.8, "resistivity_times_mean_free_path_along_worst_axis_1e-16_ohm_m2": 42.8}, "structure": {"cell": {"a": 3.649, "b": 3.918, "c": 4.156}, "sites": [["Hf", "1a", 0, 0, 0], ["Rh", "1f", 0.5, 0.5, 0], ["Pd", "1d", 0.5, 0, 0.5], ["Cu", "1g", 0, 0.5, 0.5]], "relaxed_in": "r²SCAN", "starting_structure": "a calculated one from the Alexandria database"}, "ground_state": {"method": "r²SCAN", "program": "dft", "energy_above_hull_meV_per_atom": 0, "magnetic_order": "none"}, "notes_on_the_results": {"notes": ["The plasma frequency is 2.91 eV along c, 2.70 along b and 2.56 along a, with a root mean square of 2.73. On their own k-mesh, these sums have 0.17 states per eV and atom at the Fermi level.", "The resistivity times λ is 38.8 × 10⁻¹⁶ Ω m² along c, 40.8 along a and 42.8 along b, with a harmonic mean of 40.7."]}, "run_times": {"this_property": ["r²SCAN single point with band energies, 3 runs (4 atoms, 720 k-points): from 14 s (bands at 205 k-points) to 18 s (bands at 544 k-points) on 4 vCPUs (AMD EPYC), summing to 49 s.", "BoltzTraP2, band interpolation and Boltzmann transport, 2 runs (4 atoms, 4 bands): 11 s (205 irreducible k-points) and 11 s (544 irreducible k-points) on 4 vCPUs (AMD EPYC).", "Together these used 4.7 vCPU-minutes."]}}